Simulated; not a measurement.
{"formula": "CuZn2InS4", "space_group": "I-42m", "property": "band gap under pressure", "method": {"name": "r²SCAN, from cells of slightly less and more volume with the shape and atoms relaxed, at 0 K", "program": "dft", "known_error": "In our tests of r²SCAN on nine mostly stiff crystals without moments, the gap's dE/d ln V was on average 1.0 eV from the measured one and its dE/dP 7 meV per GPa, though a soft crystal's error per GPa can be many times that."}, "notes": ["The remaining notes are on the crystal's structure and ground state.", "r²SCAN puts Cu's and Ag's filled d levels too high, so such a compound's gap is typically 0.6 to 1.1 eV too narrow, and can close."], "structure": {"cell": {"a": 5.453, "c": 10.956}, "sites": [["Cu", "2a", 0, 0, 0], ["Zn", "4d", 0, 0.5, 0.25], ["In", "2b", 0, 0, 0.5], ["S", "8i", 0.2362, 0.2362, 0.1286]], "relaxed_in": "r²SCAN", "starting_structure": "a calculated one from the Materials Project"}, "values": {"gap_slope_with_pressure_meV_per_GPa": 55.2, "gap_slope_with_log_volume_eV": -4.22, "least_direct_gap_slope_with_log_volume_eV": -4.22, "hydrostatic_bulk_modulus_GPa": 76.4}, "ground_state": {"method": "r²SCAN", "program": "dft", "energy_above_hull_meV_per_atom": 5, "band_gap_eV": 1.19, "magnetic_order": "none"}, "notes_on_the_results": {"notes": ["With 2% less and more volume (steps of 0.02 in ln V), and the shape and atoms relaxed, the pressure changes by +1.60 and −1.46 GPa, which is a bulk modulus of 76.4 GPa. Each 1% of volume changes a by 0.34% and c by 0.32%.", "The r²SCAN gap changes by +84 meV when squeezed and by −85 meV when stretched, so dE/d ln V is −4.22 eV and dE/dP is 55.2 meV per GPa.", "The gap stays direct, so the least direct gap has nearly the same slope."]}, "run_times": {"this_property": ["r²SCAN relaxation in a fixed cell, 5 runs (8 atoms, 245 k-points): from 11 s (1 step) to 63 s (4 steps) on 4 vCPUs (AMD EPYC), summing to 2.6 min.", "r²SCAN single point with band energies, 3 runs (8 atoms, 75 k-points, bands at 40 k-points): 6 to 19 s each on 4 vCPUs (AMD EPYC), summing to 43 s.", "Together these used 13 vCPU-minutes."]}}